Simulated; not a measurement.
{"series": "Binding of C₃H₄N₂, to give Mn(II) with n × imidazole, at a net charge of +2", "what_changes": "the number of ligands, n", "about": "These values are gathered from the members' own records, and the series may have further members that aren't given here. A pair of members is compared in the methods that have both. The methods disagree on it if two put it in opposite orders, each by more than any stated margin, and it's otherwise too close to tell if one is within that margin. Signs are counted likewise. A percentage is null where the mean size is within the margin. Agreement between methods doesn't show that they're right.", "quantities": [{"quantity": "log₁₀ K of binding, with 12 outer waters", "methods_and_checks": ["Single points in def2-TZVPD and SMD water, with any CCSD(T) in a local approximation (DLPNO) and near its basis limit, on B3LYP-D4's structures and vibrations of the lowest forms that a learned potential proposed, at 25 °C. Any CCSD(T) has ωB97M-V's outer waters. All methods share their arrangements, which scatter by about 6 kJ/mol a solute, so small differences between members may be chance. Against 553 binding constants that were measured, or follow from measured constants, ωB97M-V's values with 12 outer waters were 2.5 powers of ten off on average (50% of their mean size), with a mean error of +1.8. The other methods' average misses were: PBE0-D3(BJ) 3.3, r²SCAN-D4 2.9, CCSD(T) 2.5 (on 131). Between like-charged cases that differ only in the ion or the ligand, the 2741 changes were off by 67% of their measured mean size, and 92% of the 1754 of a power of ten or more had the right sign. Within one oxidation state, the 2708 changes were off by 67% of their measured mean size, and 92% of the 1736 of a power of ten or more had the right sign. The check of ωB97M-V, whose marks were 2 powers of ten, 50% and 85%, was missed."], "members": [{"member": "n = 1", "note": "[Mn(H₂O)₆]²⁺ + C₃H₄N₂ ⇌ [Mn(C₃H₄N₂)(H₂O)₅]²⁺ + H₂O.", "ωB97M-V": 2.0, "PBE0-D3(BJ)": 2.2, "r²SCAN-D4": 2.0}, {"member": "n = 2", "note": "[Mn(C₃H₄N₂)(H₂O)₅]²⁺ + C₃H₄N₂ ⇌ [Mn(C₃H₄N₂)₂(H₂O)₄]²⁺ + H₂O.", "ωB97M-V": 3.0, "PBE0-D3(BJ)": 2.7, "r²SCAN-D4": 2.7}], "agreement": {"margin": 0.5, "all methods": {"on_each_member's_sign": {"agree": 2, "disagree": 0}, "on_each_pair's_order": {"agree": 0, "disagree": 0, "too_close_to_tell": 1}}, "PBE0-D3(BJ) against ωB97M-V": {"on_each_member's_sign": {"agree": 2, "disagree": 0}, "on_each_pair's_order": {"agree": 0, "disagree": 0, "too_close_to_tell": 1}, "mean_difference": -0.05, "mean_absolute_difference_as_percent_of_the_mean_size": 10.0, "mean_absolute_difference_in_changes_between_members_as_percent_of_their_mean_size": 50.0}, "r²SCAN-D4 against ωB97M-V": {"on_each_member's_sign": {"agree": 2, "disagree": 0}, "on_each_pair's_order": {"agree": 1, "disagree": 0}, "mean_difference": -0.15, "mean_absolute_difference_as_percent_of_the_mean_size": 6.0, "mean_absolute_difference_in_changes_between_members_as_percent_of_their_mean_size": 30.0}}}, {"quantity": "log₁₀ K of binding, with no outer waters", "methods_and_checks": ["Single points in def2-TZVPD and SMD water, with any CCSD(T) in a local approximation (DLPNO) and near its basis limit, on B3LYP-D4's structures and vibrations of the lowest forms that a learned potential proposed, at 25 °C. Each species' form was chosen by ωB97M-V, allowing for outer waters, and so needn't be its lowest without them, or in another method. Against 553 binding constants that were measured, or follow from measured constants, ωB97M-V's values with no outer waters were 9.3 powers of ten off on average (185% of their mean size), with a mean error of +9.3. The other methods' average misses were: PBE0-D3(BJ) 10.0, r²SCAN-D4 10.1, LC-ωPBE-D3(BJ) 10.4, CCSD(T) 9.1 (on 188). Between like-charged cases that differ only in the ion or the ligand, the 2741 changes were off by 121% of their measured mean size, and 93% of the 1754 of a power of ten or more had the right sign. Within one oxidation state, the 2708 changes were off by 120% of their measured mean size, and 93% of the 1736 of a power of ten or more had the right sign. The check of ωB97M-V, whose marks were 2 powers of ten, 50% and 85%, was missed."], "members": [{"member": "n = 1", "note": "[Mn(H₂O)₆]²⁺ + C₃H₄N₂ ⇌ [Mn(C₃H₄N₂)(H₂O)₅]²⁺ + H₂O.", "ωB97M-V": 1.9, "PBE0-D3(BJ)": 2.4, "r²SCAN-D4": 1.8, "LC-ωPBE-D3(BJ)": 2.9}, {"member": "n = 2", "note": "[Mn(C₃H₄N₂)(H₂O)₅]²⁺ + C₃H₄N₂ ⇌ [Mn(C₃H₄N₂)₂(H₂O)₄]²⁺ + H₂O.", "ωB97M-V": 2.0, "PBE0-D3(BJ)": 2.4, "r²SCAN-D4": 1.9, "LC-ωPBE-D3(BJ)": 3.0}], "agreement": {"margin": 0.5, "all methods": {"on_each_member's_sign": {"agree": 2, "disagree": 0}, "on_each_pair's_order": {"agree": 0, "disagree": 0, "too_close_to_tell": 1}}, "PBE0-D3(BJ) against ωB97M-V": {"on_each_member's_sign": {"agree": 2, "disagree": 0}, "on_each_pair's_order": {"agree": 0, "disagree": 0, "too_close_to_tell": 1}, "mean_difference": 0.45, "mean_absolute_difference_as_percent_of_the_mean_size": 23.1, "mean_absolute_difference_in_changes_between_members_as_percent_of_their_mean_size": null}, "r²SCAN-D4 against ωB97M-V": {"on_each_member's_sign": {"agree": 2, "disagree": 0}, "on_each_pair's_order": {"agree": 0, "disagree": 0, "too_close_to_tell": 1}, "mean_difference": -0.1, "mean_absolute_difference_as_percent_of_the_mean_size": 5.1, "mean_absolute_difference_in_changes_between_members_as_percent_of_their_mean_size": null}, "LC-ωPBE-D3(BJ) against ωB97M-V": {"on_each_member's_sign": {"agree": 2, "disagree": 0}, "on_each_pair's_order": {"agree": 0, "disagree": 0, "too_close_to_tell": 1}, "mean_difference": 1.0, "mean_absolute_difference_as_percent_of_the_mean_size": 51.3, "mean_absolute_difference_in_changes_between_members_as_percent_of_their_mean_size": null}}}, {"quantity": "the product's shortest bond from the centre to that ligand, in Å", "methods_and_checks": ["B3LYP-D4 in C-PCM water, with no outer waters. Each species' form was chosen by ωB97M-V, allowing for outer waters, and so needn't be its lowest without them, or in another method."], "members": [{"member": "n = 1", "note": "In [Mn(C₃H₄N₂)(H₂O)₅]²⁺.", "B3LYP-D4": 2.171}, {"member": "n = 2", "note": "In [Mn(C₃H₄N₂)₂(H₂O)₄]²⁺.", "B3LYP-D4": 2.184}]}]}